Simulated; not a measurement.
{"formula": "La4ScMg", "space_group": "P4/mmm", "property": "Bader charges", "method": {"name": "r²SCAN, with Bader's analysis of the density", "program": "our DFT code", "known_error": "In our tests on over 100 crystals, our DFT code's and VASP's mean charges of an element differed by 0.01 e in the median, and by about 0.3 e at most, in perchlorates, where our DFT code's match a calculation with all the electrons."}, "notes": ["Sites are numbered by element in the order of the structure's list, and are given only where an element's atoms differ by 0.05 e or more.", "A Bader charge is not an oxidation state: in a salt it's usually smaller, and in an alloy it also counts how the atoms share the space.", "Our own script averages the atoms' charges, and gives any maximum of the density on a bond between two like atoms of a non-metal or metalloid to those atoms.", "Electrons between the atoms, as in an electride, count as an atom's unless the density has a maximum there.", "The remaining notes are on the crystal's structure and ground state.", "r²SCAN can give a metal moments that are too large, or that the real one lacks, and can choose the wrong order."], "structure": {"cell": {"a": 3.737, "c": 14.409}, "sites": [["La", "2g", 0, 0, 0.3438], ["La", "2h", 0.5, 0.5, 0.1644], ["Sc", "1a", 0, 0, 0], ["Mg", "1d", 0.5, 0.5, 0.5]], "relaxed_in": "r²SCAN", "starting_structure": "a calculated one from the Alexandria database"}, "values": {"mean_charges_e": {"La": 0.19, "Sc": -0.2, "Mg": -0.55}, "charges_of_unlike_sites_e": {"La1": 0.28, "La2": 0.09}, "mean_basin_volumes_Å3": {"La": 35.1, "Sc": 31.2, "Mg": 29.8}}, "ground_state": {"method": "r²SCAN", "program": "our DFT code", "energy_above_hull_meV_per_atom": 52, "magnetic_order": "ferromagnetic"}, "run_times": {"this_property": ["Our DFT code, r²SCAN single point with Bader charges (6 atoms, 676 k-points, spin-polarised): 1.8 min on 4 vCPUs (AMD EPYC)."]}}